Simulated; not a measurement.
{"formula": "Rb3CrPu2Se6", "space_group": "C2/m", "property": "band gap", "method": {"name": "HSE06, without phonons or spin–orbit coupling", "program": "dft", "known_error": "We have no test on such magnets, and in our tests on four magnetic dioxides of actinides HSE06 missed the measured gap by 0.3 eV on average."}, "notes": ["The least direct gap is taken within one spin.", "HSE06's band edges were sought on its k-mesh, at points where the ground state's bands lie at or near their edges, and where its own levels pointed to a narrower gap. So a place that symmetry doesn't fix is usually taken from those bands, and is only rough.", "HSE06 can open a false gap in a magnetic chalcogenide, pnictide or intermetallic compound of V, Cr, Fe, Co or Ni that is really a metal, or make a real gap far too wide: in one of our tests three times the measured one.", "HSE06 with spin–orbit coupling isn't set up here for magnets.", "Spin–orbit coupling, which is left out, splits a partly filled f shell, and may change this gap markedly.", "Coordinates of k are in the reciprocal axes of the conventional cell.", "The remaining notes are on the crystal's structure and ground state.", "A partly filled 5f shell has several states in r²SCAN, and a calculation can end in one that is up to 0.1 eV per atom above the lowest, with another gap and another ranking of the magnetic orders.", "r²SCAN puts the filled 5f levels of plutonium too high and the empty ones too low, so the real gap may be much wider than r²SCAN's.", "The ground state's two gaps alone don't show whether spin–orbit coupling has inverted the bands.", "r²SCAN+rVV10 can choose the wrong magnetic order, or give one to a crystal that really has none."], "caution": "The crystal's structure or ground state is in some doubt; see the notes after the results.", "values": {"band_gap_eV": 1.27, "gap_type": "indirect", "valence_top_at": "Γ", "conduction_bottom_at": "near k = (0.54, 0, −0.51)", "least_direct_gap_eV": 1.52, "least_direct_gap_at": "Γ", "band_gap_with_spin_orbit_eV": null}, "structure": {"cell": {"a": 7.161, "b": 12.602, "c": 8.188, "beta": 107.34}, "sites": [["Rb", "2a", 0, 0, 0], ["Rb", "4g", 0, 0.3257, 0], ["Cr", "2d", 0, 0.5, 0.5], ["Pu", "4h", 0, 0.165, 0.5], ["Se", "4i", 0.2588, 0, 0.6942], ["Se", "8j", 0.2149, 0.3478, 0.6883]], "relaxed_in": "r²SCAN+rVV10", "starting_structure": "a calculated one from the Alexandria database"}, "ground_state": {"method": "r²SCAN+rVV10", "program": "dft", "energy_above_hull_meV_per_atom": 46, "band_gap_eV": 0.4, "band_gap_with_spin_orbit_eV": 0.3, "magnetic_order": "ferromagnetic", "kind_of_order_is_decided_in_this_method": false}, "notes_on_the_results": {"notes": ["Both edges belong to the majority spin.", "The remaining notes are on the crystal's structure and ground state.", "The ground state's moments on plutonium are the spins alone, without the orbital moments that spin–orbit coupling brings. The real moments on plutonium, and their order, may be quite different, or they may vanish.", "The magnetic order is undecided, since the states that were compared may fill their orbitals differently."]}, "run_times": {"this_property": ["HSE06 single point with band energies, 2 runs (12 atoms, 3×3×3 k-mesh, bands at 7 k-points, spin-polarised): 8.1 to 16 min each on 16 vCPUs (Intel Xeon).", "PBEsol+U single point, 2 runs (12 atoms, 8 k-points, spin-polarised): 28 to 41 s each on 4 vCPUs (Intel Xeon).", "PBEsol+U search for the lowest filling of the orbitals (12 atoms, 8 k-points, spin-polarised, light settings): 8.5 min on 4 vCPUs (Intel Xeon).", "Together these used 7.2 vCPU-hours."]}}